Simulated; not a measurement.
{"formula": "LiMgPtSb", "space_group": "F-43m", "property": "band gap", "method": {"name": "HSE06, without phonons or spin–orbit coupling, but for the values that name the coupling", "program": "dft", "known_error": "In our tests HSE06 closed several narrow gaps, of up to 0.3 eV, and an optical one of 0.75 eV. A zero can also be false where the real crystal has a lower symmetry."}, "structure": {"cell": {"a": 6.481}, "sites": [["Li", "4a", 0, 0, 0], ["Mg", "4c", 0.25, 0.25, 0.25], ["Pt", "4b", 0.5, 0.5, 0.5], ["Sb", "4d", 0.75, 0.75, 0.75]], "relaxed_in": "r²SCAN", "starting_structure": "a calculated one from the Materials Project"}, "values": {"band_gap_eV": 0.0, "band_gap_with_spin_orbit_eV": 0.0}, "ground_state": {"method": "r²SCAN", "program": "dft", "energy_above_hull_meV_per_atom": 132, "band_gap_eV": 0.0, "band_gap_with_spin_orbit_eV": 0.0, "magnetic_order": "none"}, "notes_on_the_results": {"notes": ["When HSE06 is made self-consistent with spin–orbit coupling, there is still no gap."]}, "run_times": {"this_property": ["HSE06 single point with band energies (4 atoms, 6×6×6 k-mesh, bands at 2 k-points): 22 s on 16 vCPUs (AMD EPYC).", "r²SCAN+SOC single point with band energies (4 atoms, 7×7×7 k-mesh, with a search for the band edges over many further k-points): 9 s on 4 vCPUs (AMD EPYC).", "HSE06+SOC single point with band energies (4 atoms, 6×6×6 k-mesh, bands at 1 k-point): 55 s on 16 vCPUs (AMD EPYC).", "Together these used 21 vCPU-minutes."]}}